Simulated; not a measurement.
{"material": "amorphous SiO₂/largely crystalline HfO₂ with an oxide layer of 75% Ga and 25% Al", "family": "dipole layers between amorphous silica and largely crystalline hafnia", "design": {"dopant": "Al", "codopant": "Ga", "share": 75}, "added_cations_1e14_per_cm2": {"Al": 1.81, "Ga": 5.44}, "method": "Learned potentials made this structure. NEP89 quenched the two films, and PET-MAD relaxed them, and then, with every mass set to 25 u, melted the middle of the stack at 5000 K, held it at 3200 K for 4.5 ps, cooled it to 1400 K in 9 ps and then to 100 K, and relaxed it. r²SCAN at 500 eV (PAW, Γ point, dipole correction) then relaxed it for up to 12 steps, towards 0.12 eV/Å. Atoms tagged 0 stayed where the potentials put them, and those tagged 2 moved as one body. The undoped stacks' and crystalline oxides' values were calculated beforehand in the DFT code, with the same PAW files. A threshold shift is the vacuum step of a blank, which is the same stack with a layer of HfO₂, less this stack's.", "check_against_measurements": "This method missed its check: for six elements, differences between mean shifts were 0.32 V off, where 0.25 was allowed and predicting no change gives 0.44. That supports a large change's direction, and not its size. The other quantities are unchecked. Measured with Al alone, in other stacks: +40 mV for each 10¹⁴/cm² (Suarez-Segovia et al., IEEE Electron Device Letters), and +0.12 V for 0.56 nm of its oxide (Zheng et al., IEEE Transactions on Electron Devices, 2022). No measured shift was compared for Ga.", "limits": "There is no silicon channel, gate metal or fixed charge, and the layer was put at the interface by hand. The potentials have no explicit long-range electrostatics. PET-MAD's energies favour large dipoles more than r²SCAN's do, so it probably exaggerates differences between layers. The slab's free faces can set its gap. The melt's height is fixed by an assumed volume for each oxide, which the added thickness mostly repeats.", "note": "This is one small glass. Its step scatters from glass to glass by 0.6 to 1.2 V, depending on the layer, so only the mean of many is a prediction. A state's shares are as the DFT code divides it among the atoms, and another division would give other shares.", "zero_of_the_shifts": "The blank only adds HfO₂ to HfO₂, which should shift nothing, yet its vacuum step lies 0.26 ± 0.05 V from that of the stack with no layer, for an unknown cause. So the zero of these shifts is unsure by about that much, and those from the blank were mostly more negative than the measured ones.", "threshold_shift_of_all_cells_V": {"mean": 0.098, "standard_error": 0.073, "cells": 128, "mean_from_the_stack_with_no_layer": 0.363}, "r2SCAN": {"vacuum_step_hafnia_less_silica_eV": 0.167, "slab_gap_eV": 3.572, "highest_filled_state_shares": {"Si": 0.0, "O": 0.94, "Hf": 0.03, "Ga": 0.02, "Al": 0.01}, "lowest_empty_state_shares": {"Si": 0.17, "O": 0.61, "Hf": 0.02, "Ga": 0.21, "Al": 0.0}, "threshold_shift_V": -1.945, "largest_force_left_eV_per_angstrom": 0.21, "dopants": {"Al": {"effective_coordination_number": 4.43, "oxygen_bond_angstrom": 1.803, "share_of_its_oxygens_on_Si": 0.0, "share_of_its_oxygens_on_Hf": 0.89}, "Ga": {"effective_coordination_number": 3.95, "oxygen_bond_angstrom": 1.87, "share_of_its_oxygens_on_Si": 0.44, "share_of_its_oxygens_on_Hf": 0.56}}, "Si_O_Si_bridges": 43, "oxygens_on_one_Si": 9, "O_O_bonds": 0}, "structure_from_the_learned_potentials": {"cell_angstrom": [10.5, 10.5, 29.0], "elements": "Si O O Si O O O O O O O O O O Si O O O O Si O Si O Si O O O Si O O Si O Si Si O O O O O Si O O Si Si Si Si Si O O O O O O Si Si O O O Si Si Si Si O O O O O O Si Si O O O O O Hf O O Hf Hf O O O Hf Hf O Hf O Hf O O Hf O O O O O O O O O O Hf Hf O Hf O Hf Hf Hf O O Hf O O O O O O O O Hf O O O O O O Hf O O Hf O Hf Hf O Hf O Hf Hf Hf O O O Ga Ga Ga O Al Ga O O O O O O O O Al Ga O O O Ga", "tags": "01100000110010110111111101010010011001101110101111100110110000110000011012222112121222122211122222122121112111112111221112112121122211112221212211111111111111111111", "positions_angstrom": [[5.218, 5.362, 8.213], [9.002, 5.736, 10.467], [9.722, 3.095, 9.363], [4.324, 3.213, 6.324], [1.137, 1.319, 6.14], [6.629, 0.207, 6.343], [0.399, 10.289, 8.294], [4.559, 6.758, 7.654], [1.459, 2.536, 10.798], [0.932, 2.12, 13.491], [2.836, 3.386, 5.682], [2.194, 7.564, 6.87], [0.939, 8.548, 10.262], [7.838, 1.337, 8.46], [1.031, 3.208, 9.411], [10.069, 3.848, 12.183], [4.456, 1.588, 6.453], [8.938, 9.157, 9.792], [5.953, 7.07, 12.037], [7.35, 2.644, 14.615], [5.197, 5.631, 9.811], [4.442, 9.785, 9.604], [3.76, 0.24, 10.685], [6.389, 3.102, 11.839], [0.028, 6.51, 5.722], [8.739, 1.73, 14.685], [10.154, 7.907, 7.875], [0.895, 8.547, 11.915], [5.563, 3.87, 5.448], [4.366, 4.037, 7.747], [1.045, 3.211, 12.277], [4.326, 9.26, 6.502], [7.028, 4.199, 6.15], [9.764, 4.955, 9.326], [9.975, 9.31, 12.224], [3.38, 8.829, 8.866], [7.637, 2.713, 6.358], [5.574, 8.848, 10.263], [5.618, 1.694, 11.813], [1.472, 2.885, 6.419], [2.02, 9.31, 12.726], [7.47, 9.303, 12.003], [5.995, 8.684, 11.815], [0.607, 7.782, 6.552], [2.224, 5.998, 12.921], [0.201, 0.11, 6.673], [8.779, 9.823, 11.266], [3.53, 6.316, 11.973], [7.452, 3.822, 15.743], [5.429, 4.396, 11.96], [5.068, 9.7, 12.701], [1.792, 2.91, 8.01], [9.182, 0.542, 6.362], [5.007, 5.869, 11.429], [8.374, 2.039, 9.82], [9.522, 5.233, 7.771], [7.322, 3.083, 10.463], [8.825, 0.946, 10.93], [10.381, 8.952, 9.107], [7.81, 1.194, 6.858], [5.103, 0.162, 6.895], [3.623, 8.076, 7.441], [0.878, 4.823, 9.555], [7.374, 3.232, 13.104], [5.194, 0.178, 8.502], [0.514, 9.245, 5.838], [6.644, 5.122, 7.445], [0.252, 3.848, 5.946], [9.777, 5.136, 6.184], [4.424, 0.626, 12.13], [0.893, 6.875, 12.283], [8.309, 4.967, 5.462], [0.671, 10.309, 15.078], [5.472, 8.422, 21.727], [5.473, 5.703, 21.542], [1.975, 6.958, 23.124], [1.974, 5.704, 21.542], [0.168, 1.938, 16.481], [8.941, 5.655, 19.461], [5.47, 1.702, 23.116], [5.479, 7.127, 17.767], [3.72, 0.409, 23.48], [1.932, 7.912, 18.888], [7.221, 9.54, 22.013], [0.222, 4.295, 22.03], [1.969, 3.177, 21.734], [3.841, 8.354, 18.364], [7.218, 2.849, 23.55], [8.968, 1.702, 23.118], [8.971, 3.18, 21.737], [5.326, 4.135, 18.107], [0.422, 3.49, 17.786], [3.157, 7.975, 16.482], [7.22, 8.104, 23.546], [1.965, 0.454, 21.529], [8.975, 5.708, 21.549], [8.968, 0.455, 21.53], [1.973, 8.424, 21.726], [0.199, 9.834, 19.886], [0.219, 2.849, 23.552], [5.47, 0.451, 21.528], [10.256, 4.422, 15.645], [3.721, 4.292, 22.023], [1.937, 0.952, 19.387], [6.093, 1.681, 14.809], [5.554, 5.803, 19.35], [3.723, 8.106, 23.545], [1.898, 6.028, 19.483], [7.151, 3.085, 18.094], [9.243, 0.236, 16.148], [8.935, 4.172, 18.042], [3.555, 4.526, 19.884], [5.472, 6.956, 23.125], [1.66, 5.326, 17.532], [3.89, 6.89, 19.722], [3.919, 1.768, 19.682], [7.218, 0.408, 23.485], [3.725, 5.661, 23.497], [3.834, 9.771, 19.884], [7.251, 9.756, 19.776], [0.082, 1.868, 19.2], [3.722, 9.54, 22.009], [7.162, 4.464, 19.876], [1.921, 10.215, 17.887], [7.222, 5.661, 23.503], [10.25, 7.046, 19.142], [8.972, 8.427, 21.735], [0.597, 8.075, 16.614], [8.932, 0.52, 19.378], [5.472, 3.176, 21.731], [0.23, 5.661, 23.506], [1.968, 1.702, 23.117], [0.337, 4.574, 19.835], [5.537, 0.516, 19.396], [7.243, 8.165, 17.622], [7.389, 6.971, 19.328], [0.223, 9.542, 22.011], [0.217, 0.407, 23.486], [8.974, 6.959, 23.131], [5.399, 0.303, 16.031], [7.221, 4.294, 22.028], [2.284, 2.714, 18.128], [3.719, 2.85, 23.546], [0.226, 8.105, 23.545], [1.966, 9.464, 16.194], [1.785, 6.681, 16.21], [9.449, 5.557, 12.287], [3.448, 10.49, 15.432], [0.335, 8.59, 18.43], [8.618, 5.401, 15.46], [5.419, 9.637, 17.782], [8.635, 6.061, 13.743], [9.268, 9.504, 17.847], [2.236, 6.257, 14.482], [2.043, 4.41, 12.626], [7.183, 1.831, 19.658], [5.552, 1.644, 17.533], [7.33, 9.802, 16.008], [3.868, 3.24, 18.714], [2.058, 0.328, 13.884], [8.103, 6.747, 16.606], [3.349, 1.308, 13.058], [8.375, 1.416, 17.526], [10.352, 2.757, 14.871]]}, "structure_after_r2SCAN": {"cell_angstrom": [10.5, 10.5, 29.0], "elements": "Si O O Si O O O O O O O O O O Si O O O O Si O Si O Si O O O Si O O Si O Si Si O O O O O Si O O Si Si Si Si Si O O O O O O Si Si O O O Si Si Si Si O O O O O O Si Si O O O O O Hf O O Hf Hf O O O Hf Hf O Hf O Hf O O Hf O O O O O O O O O O Hf Hf O Hf O Hf Hf Hf O O Hf O O O O O O O O Hf O O O O O O Hf O O Hf O Hf Hf O Hf O Hf Hf Hf O O O Ga Ga Ga O Al Ga O O O O O O O O Al Ga O O O Ga", "tags": "01100000110010110111111101010010011001101110101111100110110000110000011012222112121222122211122222122121112111112111221112112121122211112221212211111111111111111111", "positions_angstrom": [[5.218, 5.362, 8.213], [9.027, 5.664, 10.516], [9.716, 3.063, 9.306], [4.324, 3.213, 6.324], [1.137, 1.319, 6.14], [6.629, 0.207, 6.343], [0.399, 10.289, 8.294], [4.559, 6.758, 7.654], [1.409, 2.311, 10.662], [1.019, 1.85, 13.291], [2.836, 3.386, 5.682], [2.194, 7.564, 6.87], [0.95, 8.416, 10.181], [7.838, 1.337, 8.46], [1.002, 3.153, 9.384], [10.137, 3.692, 12.132], [4.456, 1.588, 6.453], [8.951, 9.161, 9.79], [6.006, 7.048, 12.008], [7.489, 2.235, 14.451], [5.282, 5.599, 9.797], [4.468, 9.761, 9.603], [3.795, 0.196, 10.698], [6.46, 3.06, 11.804], [0.028, 6.51, 5.722], [8.864, 1.306, 14.417], [10.154, 7.907, 7.875], [0.96, 8.374, 11.826], [5.563, 3.87, 5.448], [4.366, 4.037, 7.747], [1.09, 2.992, 12.155], [4.326, 9.26, 6.502], [7.028, 4.199, 6.15], [9.767, 4.932, 9.33], [10.089, 9.234, 12.168], [3.38, 8.829, 8.866], [7.637, 2.713, 6.358], [5.632, 8.832, 10.226], [5.64, 1.689, 11.698], [1.472, 2.885, 6.419], [2.195, 9.048, 12.537], [7.56, 9.247, 11.998], [6.079, 8.652, 11.771], [0.607, 7.782, 6.552], [2.27, 5.747, 12.699], [0.201, 0.11, 6.673], [8.86, 9.804, 11.278], [3.578, 6.219, 11.839], [7.646, 3.325, 15.658], [5.56, 4.388, 11.973], [5.181, 9.677, 12.663], [1.792, 2.91, 8.01], [9.182, 0.542, 6.362], [5.093, 5.827, 11.407], [8.404, 2.015, 9.813], [9.522, 5.233, 7.771], [7.368, 3.086, 10.421], [8.87, 0.928, 10.926], [10.381, 8.952, 9.107], [7.81, 1.194, 6.858], [5.103, 0.162, 6.895], [3.623, 8.076, 7.441], [0.878, 4.767, 9.557], [7.472, 3.044, 13.044], [5.194, 0.178, 8.502], [0.514, 9.245, 5.838], [6.644, 5.122, 7.445], [0.252, 3.848, 5.946], [9.777, 5.136, 6.184], [4.514, 0.598, 12.11], [0.922, 6.692, 12.171], [8.309, 4.967, 5.462], [0.899, 9.811, 14.875], [5.715, 7.769, 21.402], [5.716, 5.05, 21.217], [2.218, 6.304, 22.799], [2.217, 5.051, 21.217], [0.332, 1.409, 16.221], [9.108, 5.093, 19.059], [5.713, 1.049, 22.791], [5.739, 6.552, 17.545], [3.963, -0.244, 23.155], [2.137, 7.344, 18.525], [7.464, 8.887, 21.688], [0.465, 3.642, 21.705], [2.212, 2.524, 21.409], [4.044, 7.792, 18.047], [7.461, 2.196, 23.225], [9.212, 1.049, 22.793], [9.214, 2.527, 21.412], [5.535, 3.533, 17.8], [0.682, 2.911, 17.562], [3.384, 7.381, 16.156], [7.464, 7.451, 23.221], [2.208, -0.2, 21.204], [9.218, 5.055, 21.224], [9.211, -0.198, 21.204], [2.216, 7.771, 21.401], [0.468, 9.224, 19.526], [0.462, 2.196, 23.226], [5.713, -0.202, 21.203], [10.476, 3.97, 15.496], [3.964, 3.639, 21.698], [2.228, 0.328, 19.09], [6.222, 1.279, 14.57], [5.701, 5.175, 19.081], [3.966, 7.452, 23.22], [2.088, 5.486, 19.215], [7.369, 2.494, 17.845], [9.403, -0.307, 15.836], [9.185, 3.473, 17.808], [3.805, 3.925, 19.57], [5.715, 6.303, 22.8], [1.92, 4.75, 17.28], [4.066, 6.322, 19.421], [4.179, 1.185, 19.393], [7.461, -0.246, 23.16], [3.968, 5.008, 23.172], [4.104, 9.162, 19.586], [7.497, 9.072, 19.381], [0.352, 1.236, 18.914], [3.965, 8.887, 21.684], [7.382, 3.858, 19.532], [2.481, 9.655, 17.574], [7.466, 5.008, 23.178], [10.52, 6.457, 19.017], [9.216, 7.774, 21.41], [0.791, 7.536, 16.354], [9.218, -0.038, 19.068], [5.715, 2.523, 21.406], [0.473, 5.008, 23.181], [2.211, 1.049, 22.792], [0.562, 3.966, 19.506], [5.768, -0.067, 19.088], [7.436, 7.656, 17.743], [7.514, 6.403, 19.297], [0.466, 8.889, 21.686], [0.46, -0.246, 23.161], [9.218, 6.306, 22.806], [5.658, -0.247, 15.712], [7.464, 3.641, 21.703], [2.53, 2.094, 17.83], [3.962, 2.197, 23.221], [0.469, 7.452, 23.22], [2.203, 8.883, 15.917], [1.972, 6.123, 16.013], [9.526, 5.389, 12.333], [3.683, 9.911, 15.112], [0.49, 7.945, 18.156], [8.857, 4.923, 15.512], [5.699, 9.039, 17.462], [8.79, 5.788, 13.875], [9.467, 8.922, 17.54], [2.267, 5.791, 14.26], [2.154, 4.19, 12.253], [7.427, 1.18, 19.403], [5.804, 1.044, 17.254], [7.545, 9.382, 15.558], [4.094, 2.64, 18.397], [2.302, -0.041, 13.794], [8.518, 6.02, 16.959], [3.444, 1.197, 13.093], [8.581, 0.817, 17.254], [10.451, 2.324, 14.698]]}, "run_times": ["melt and quench of 2 cells with the learned potential PET-MAD, 64 runs (164 atoms): 2,758 to 4,999 s each on 4 vCPUs (AMD EPYC, Intel Xeon).", "r²SCAN relaxation, 128 runs (164 atoms): 114 to 558 s each on 16 vCPUs (AMD EPYC, Intel Xeon).", "HSE06 single point, 4 runs (164 atoms): 427 to 525 s each on 16 vCPUs (AMD EPYC)."]}